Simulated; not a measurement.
{"formula": "Pd3PtGe4", "space_group": "Pm", "property": "plasma frequency and Fermi velocity", "method": {"name": "r²SCAN", "program": "The DFT code and BoltzTraP2 26.3.1", "known_error": "In our tests on 28 metals, its plasma frequencies missed the measured ones by 13% in the median and were mostly too high, most of all in the magnets Fe and FeSn, at 1.7 and 2.6 times the measured."}, "notes": ["BoltzTraP2 interpolated the bands from 428 irreducible k-points. The sums over the Fermi surface are at 300 K, without spin–orbit coupling. The plasma frequency is Drude's, unscreened. All electrons are taken to have one mean free path λ, which isn't calculated. Correlations that make electrons heavier are left out."], "values": {"plasma_frequency_eV": 4.86, "rms_fermi_velocity_1e5_m_per_s": 7.58, "resistivity_times_mean_free_path_1e-16_ohm_m2": 16.5, "lowest_plasma_frequency_eV": 4.32, "highest_plasma_frequency_eV": 5.11, "resistivity_times_mean_free_path_along_best_axis_1e-16_ohm_m2": 14.5, "resistivity_times_mean_free_path_along_worst_axis_1e-16_ohm_m2": 21.1}, "structure": {"cell": {"a": 5.769, "b": 3.61, "c": 6.231, "beta": 90.03}, "sites": [["Pd", "1a", 0, 0, 0], ["Pd", "1a", 0.4996, 0, 0.8881], ["Pd", "1b", 0.0047, 0.5, 0.383], ["Pt", "1b", 0.5034, 0.5, 0.501], ["Ge", "1a", 0.3173, 0, 0.2745], ["Ge", "1a", 0.812, 0, 0.6114], ["Ge", "1b", 0.1884, 0.5, 0.7729], ["Ge", "1b", 0.6891, 0.5, 0.1126]], "relaxed_in": "r²SCAN", "starting_structure": "a calculated one from the Open Quantum Materials Database"}, "ground_state": {"method": "r²SCAN", "program": "dft", "energy_above_hull_meV_per_atom": 0, "magnetic_order": "none"}, "notes_on_the_results": {"notes": ["The plasma frequency is 5.11 eV at 2° from the normal to the bc plane, 5.10 along b and 4.32 at 2° from c, with a root mean square of 4.86. On their own k-mesh, these sums have 0.25 states per eV and atom at the Fermi level.", "The resistivity times λ is 14.5 × 10⁻¹⁶ Ω m² along a, 15.3 along b and 21.1 along c, with a harmonic mean of 16.5."]}, "run_times": {"this_property": ["r²SCAN single point with band energies, 3 runs (8 atoms, 320 k-points): from 15 s (bands at 155 k-points) to 20 s (bands at 320 k-points) on 16 vCPUs (AMD EPYC), summing to 55 s.", "BoltzTraP2, band interpolation and Boltzmann transport, 2 runs (8 atoms, 4 bands): 7 s (155 irreducible k-points) and 7 s (428 irreducible k-points) on 4 vCPUs (Intel Xeon).", "Together these used 16 vCPU-minutes."]}}